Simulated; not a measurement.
{"formula": "Na8P8O24·6H2O", "space_group": "P-1", "property": "Bader charges", "method": {"name": "r²SCAN, with Bader's analysis of the density", "program": "our DFT code", "known_error": "In our tests on over 100 crystals, our DFT code's and VASP's mean charges of an element differed by 0.01 e in the median, and by about 0.3 e at most, in perchlorates, where our DFT code's match a calculation with all the electrons."}, "notes": ["Sites are numbered by element in the order of the structure's list, and are given only where an element's atoms differ by 0.05 e or more.", "A Bader charge is not an oxidation state: in a salt it's usually smaller, and in an alloy it also counts how the atoms share the space.", "Our own script averages the atoms' charges, and gives any maximum of the density on a bond between two like atoms of a non-metal or metalloid to those atoms.", "The remaining notes are on the crystal's structure and ground state.", "The gap in r²SCAN is typically 20 to 30% too narrow, by our tests."], "structure": {"cell": {"a": 6.569, "b": 10.001, "c": 11.146, "alpha": 104.36, "beta": 101.36, "gamma": 90.88}, "sites": [["Na", "2i", 0.0058, 0.1576, 0.1326], ["Na", "2i", 0.2542, 0.5313, 0.9133], ["Na", "2i", 0.3167, 0.0573, 0.3913], ["Na", "2i", 0.431, 0.2183, 0.7409], ["H", "2i", 0.0407, 0.8806, 0.1462], ["H", "2i", 0.1882, 0.1039, 0.9126], ["H", "2i", 0.2251, 0.3092, 0.533], ["H", "2i", 0.4519, 0.3541, 0.5329], ["H", "2i", 0.463, 0.9754, 0.1219], ["H", "2i", 0.4579, 0.842, 0.0114], ["P", "2i", 0.0892, 0.7244, 0.3084], ["P", "2i", 0.1791, 0.8587, 0.5884], ["P", "2i", 0.2768, 0.4793, 0.1979], ["P", "2i", 0.4689, 0.7461, 0.761], ["O", "2i", 0.0224, 0.8869, 0.6688], ["O", "2i", 0.0459, 0.0897, 0.9224], ["O", "2i", 0.0549, 0.7698, 0.4514], ["O", "2i", 0.0877, 0.3908, 0.1251], ["O", "2i", 0.1203, 0.3204, 0.7726], ["O", "2i", 0.2222, 0.5914, 0.3172], ["O", "2i", 0.223, 0.8307, 0.282], ["O", "2i", 0.3163, 0.9731, 0.5769], ["O", "2i", 0.3206, 0.738, 0.6262], ["O", "2i", 0.3424, 0.7366, 0.8568], ["O", "2i", 0.3654, 0.2799, 0.5415], ["O", "2i", 0.3714, 0.136, 0.2076], ["O", "2i", 0.4034, 0.5489, 0.1302], ["O", "2i", 0.4285, 0.3977, 0.2839], ["O", "2i", 0.4675, 0.1096, 0.9036]], "relaxed_in": "r²SCAN", "starting_structure": "a measured one from the Crystallography Open Database"}, "values": {"mean_charges_e": {"Na": 0.9, "H": 0.62, "P": 3.85, "O": -1.51}, "charges_of_unlike_sites_e": {"O1": -1.56, "O2": -1.26, "O3": -1.61, "O4": -1.57, "O5": -1.57, "O6": -1.61, "O7": -1.56, "O8": -1.57, "O9": -1.61, "O10": -1.56, "O11": -1.21, "O12": -1.56, "O13": -1.58, "O14": -1.61, "O15": -1.27}, "mean_basin_volumes_Å3": {"Na": 8.7, "H": 2.2, "P": 3.0, "O": 18.0}}, "ground_state": {"method": "r²SCAN", "program": "our DFT code", "energy_above_hull_meV_per_atom": 30, "magnetic_order": "none"}, "notes_on_the_results": {"notes": ["The basins leave out 5% of the cell, where the density is under 0.001 electrons per bohr³."]}, "run_times": {"this_property": ["Our DFT code, r²SCAN single point with Bader charges (58 atoms, 60 k-points): 41 s on 16 vCPUs (AMD EPYC)."]}}